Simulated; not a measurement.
{"formula": "Am2MoN4", "space_group": "Fddd", "property": "Bader charges", "method": {"name": "r²SCAN, with Bader's analysis of the density", "program": "our DFT code", "known_error": "In our tests on over 100 crystals, our DFT code's and VASP's mean charges of an element differed by 0.01 e in the median, and by about 0.3 e at most, in perchlorates, where our DFT code's match a calculation with all the electrons."}, "notes": ["A Bader charge is not an oxidation state: in a salt it's usually smaller, and in an alloy it also counts how the atoms share the space.", "Our own script averages the atoms' charges, and gives any maximum of the density on a bond between two like atoms of a non-metal or metalloid to those atoms.", "Electrons between the atoms, as in an electride, count as an atom's unless the density has a maximum there.", "The values leave out spin–orbit coupling.", "The remaining notes are on the crystal's structure and ground state.", "Nearly all the compounds of Am from which the hull is built are copies of like elements' compounds, so a missing competing phase is likelier than usual.", "A partly filled 5f shell has several states in r²SCAN, and a calculation can end in one that is up to 0.1 eV per atom above the lowest, with another gap and another ranking of the magnetic orders. In our tests, r²SCAN's volumes for metals with moments on americium ran from 4 to 15% too large. In our tests against measurement, r²SCAN bound trivalent americium too weakly, by about 0.8 eV for each Am atom, and tetravalent by 0.4. So it can make americium divalent where it really isn't.", "The ground state's moments on americium are the spins alone, without the orbital moments that spin–orbit coupling brings. In trivalent americium, the usual kind, the orbital moment cancels the spin, so americium may really have no moment.", "DFT can miss strong correlation in the 5f bands of americium, so the real states at the Fermi level may be quite different.", "r²SCAN can give a metal moments that are too large, or that the real one lacks, and can choose the wrong order."], "structure": {"origin_choice": 2, "cell": {"a": 6.514, "b": 10.436, "c": 12.705}, "sites": [["Am", "16f", 0.125, 0.4398, 0.125], ["Mo", "8a", 0.125, 0.125, 0.125], ["N", "32h", 0.0386, 0.2615, 0.4503]], "relaxed_in": "r²SCAN", "starting_structure": "a guess, made by putting other elements into another crystal's structure, with its cell estimated from like compounds, by learned potentials and a fit to DFT's volumes"}, "values": {"mean_charges_e": {"Am": 1.85, "Mo": 2.14, "N": -1.46}, "mean_basin_volumes_Å3": {"Am": 18.8, "Mo": 11.8, "N": 14.6}}, "ground_state": {"method": "r²SCAN", "program": "our DFT code", "energy_above_hull_meV_per_atom": 0, "magnetic_order": "ferromagnetic"}, "run_times": {"this_property": ["Our DFT code, r²SCAN single point with Bader charges (14 atoms, 384 k-points, spin-polarised): 60 s on 16 vCPUs (Intel Xeon)."]}}